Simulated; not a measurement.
{"formula": "Ne", "space_group": "Fm-3m", "property": "barrier to an atom's migration", "of": {"atom": "Ne", "mechanism": "interstitial", "path": "the easiest"}, "method": {"name": "HSE06 in a supercell, on paths from nudged elastic bands in the learned potential PET-MAD", "program": "The DFT code, with UPET 0.3.1 and ASE 3.30 for the paths", "known_error": "In our tests on 21 barriers of charged defects in insulators, nearly all of them vacancies, HSE06 missed the measured one by 0.16 eV on average and was too low in 17, where r²SCAN missed by 0.13 eV; none of those defects was neutral."}, "notes": ["The barrier is the least energy, above the lowest form of one isolated interstitial, at which the hops that were found join into an endless path. The energy to make the interstitial, its binding to other defects, and zero-point motion are left out.", "The potential's own figures, the hops' lengths and the size corrections come from structures that the learned potential PET-MAD relaxed and DFT didn't. The potential was trained on r²SCAN.", "Each energy has its own size correction, for the strain between the defect and its periodic copies, which the potential finds in a cell of 256 atoms.", "HSE06 samples the supercell's whole zone with one special k-point.", "Fixed settings of the search for hops, unless a run says otherwise: BFGS relaxes the defect's forms to 0.015 eV/Å or for 150 steps, whichever comes first. Each hop is first relaxed halfway along, in up to 5 of the roomiest ways past the atoms in between. Only hops that may bear on a barrier, and a few more, get a band, by one of those ways. Another way gets one only if its middle lies below that band's top, so a lower way can be missed. A band starts with 5 to 9 images between its ends, and has springs of 1 eV/Å² and the improved tangent. FIRE moves it to 0.3 eV/Å or for 25 steps, and then, with its top image climbing and looser limits for the others, to 0.04 eV/Å or for 80 steps. A band that passes a resting place is split there. A top image that hasn't settled is then moved on its own, by BFGS. A hop is given up if its ends relax to other places, if over 0.12 eV/Å is left on its top image, or if an atom jumps over 2.2 Å between images. In a larger cell BFGS relaxes each form and saddle to 0.01 eV/Å or for 110 steps, with a saddle kept from moving along its unstable mode, or along its band if none is found. It counts as lost there if its fastest atom's distance to one of its 4 nearest neighbours changes by over 0.3 Å. Any band still running 120 minutes into the search is stopped, and so is any relaxation at 180 minutes.", "Fixed settings of the denser bands in PET-MAD: up to 12 hops that still have no saddle, and may decide the easiest path or the barrier that was asked for, get such bands from two starts, and keep the lower. Those have 7 to 35 images between their ends, whatever number the run has set, and springs of 5 eV/Å². FIRE moves them whole for up to 250 steps, and only then do their top images climb, by BFGS. They are given up 220 minutes into the search, and in this potential the search's other two limits on time are 180 minutes longer than usual.", "Fixed settings of DFT's correction of a hop: it takes up to 10 quasi-Newton steps, which start from the potential's force constants and move no atom over 0.2 Å. They end once the next is predicted to change the energy by under 0.02 eV, or 0.06 after the last that is allowed, and that change is added. A saddle whose first forces reach 0.15 eV/Å (rms) is also tested by a step off it, if any step is left. HSE06 takes its own such steps after the semilocal functional's, from that one's geometry and force constants wherever it has settled the cell.", "The remaining notes are on the crystal's structure and ground state.", "In a crystal of molecules, the gap in r²SCAN+rVV10 was typically 35 to 45% narrower than by G₀W₀ in our tests."], "caution": "Some of these results are doubtful; see the notes after them.", "values": {"barrier_eV": 0.02, "path_crosses_the_crystal": "in all three directions", "hops_calculated_in_DFT": [{"between": "form A and form B", "length_Å": 0.94, "saddle_above_the_lowest_form_eV": 0.02}], "energy_above_the_lowest_form_eV": {"form A": 0.0, "form B": 0.02}, "size_correction_in_the_barrier_eV": 0.0, "by_the_learned_potential_alone": {"barrier_eV": 0.01, "energies_along_the_limiting_hop_without_size_correction_eV": [0.0, 0.01, 0.01, 0.01, 0.01, 0.01, 0.01], "limiting_hop_bows_by_Å": 0.0}}, "structure": {"cell": {"a": 4.025}, "sites": [["Ne", "4a", 0, 0, 0]], "relaxed_in": "r²SCAN+rVV10", "starting_structure": "a measured one from the Crystallography Open Database"}, "ground_state": {"method": "r²SCAN+rVV10", "program": "dft", "energy_above_hull_meV_per_atom": 0, "magnetic_order": "none"}, "notes_on_the_results": {"notes": ["The supercell has 64 atoms and repeats every 11.4 Å, with the crystal's lattice held. The interstitial is neutral, as a noble gas's atom is. The lattice is r²SCAN+rVV10's, and HSE06's own could give another barrier. Nothing is added to HSE06 for the dispersion forces that the ground state's method has.", "As the potential relaxes it, without DFT, the interstitial can rest in several forms. Form A is at (0.00, 0.00, 0.50), with 6 Ne at 2.50 Å. Form B, which is as low, is a pair of Ne atoms 2.47 Å apart, in place of one on a site of Ne.", "The limiting hop runs uphill nearly all the way, so the barrier is the interstitial's own energy at its upper end, from which it has next to no barrier against falling back. For the lowest interstitial, the limiting saddle and the other form, DFT's energy is that of a structure which the potential relaxed and DFT didn't, since DFT's forces on it were already small.", "Where the potential has the limiting hop's saddle, the Ne that moves farthest has 9 Ne at 2.47 to 2.88 Å (of the other atoms the nearest is Ne, at 3.34 Å). On the site that it leaves, its nearest Ne in the perfect crystal are 12 at 2.85 Å.", "For comparison, r²SCAN+rVV10 by the DFT code puts the limiting saddle 0.00 eV above the same form of the interstitial, with the same correction for the cell's size, where HSE06 has 0.00. r²SCAN+rVV10's forces were already small for the interstitial and the saddle, which it left as the potential had relaxed them.", "On the interstitial and the saddle as the potential had relaxed them, HSE06 found forces of 0.01 and 0.02 eV/Å (rms), for which the change from relaxing, under 0.02 eV, was only estimated.", "To the potential this lattice is squeezed, with a mean pressure of 0.2 GPa, which can shift its own values.", "In the supercell the potential has 0.01 eV for the saddle that limits its own easiest path, and on the same structures, with no atom moved, a second potential, PET-OMat, has 0.00 eV.", "The search follows a limited number of forms and hops, and can miss a lower path. Of 2 candidate hops, 1 was followed to a saddle. The search dropped 1 of the 2 beforehand, for lying over about 5 eV halfway or for sliding to another resting place.", "The remaining notes are on the crystal's structure and ground state.", "Its volume ends 26% smaller and its cell's a ends 10% shorter than in the measured structure from which it began. The calculation leaves out thermal and zero-point expansion."]}, "run_times": {"this_property": ["HSE06 single point, 4 runs: from 3 s (1 atom, 6×6×6 k-mesh) to 3.8 min (65 atoms, 1 k-point) on 16 vCPUs (Intel Xeon), summing to 9.3 min.", "r²SCAN+rVV10 single point, 4 runs: from 4 s (1 atom, 6×6×6 k-mesh) to 41 s (65 atoms, 1 k-point) on 4 vCPUs (Intel Xeon), summing to 2.1 min.", "The learned potential PET-MAD, relaxations and nudged elastic bands for an interstitial's hops, then single points of the smaller cell in PET-OMat (65 atoms, at least 1 path, minima and saddles relaxed again with 257 atoms): 2.4 min on 16 vCPUs (AMD EPYC).", "The learned potential PET-MAD, finite-difference Hessian to precondition DFT's steps, 3 runs (65 atoms): 55 to 63 s each on 4 vCPUs (AMD EPYC), summing to 3.0 min.", "Together these used 3.5 vCPU-hours."]}}